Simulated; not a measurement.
{"series": "Ru(C2H5)Cl(CO)3* → RuCl(CO)3* + C2H5*, on the clean faces of conductors", "what_changes": "the face", "about": "These values are gathered from the members' own records, and the series may have further members that aren't given here. A pair of members is compared in the methods that have both. The methods disagree on it if two put it in opposite orders, each by more than any stated margin, and it's otherwise too close to tell if one is within that margin. Signs are counted likewise. A percentage is null where the mean size is within the margin. Agreement between methods doesn't show that they're right.", "quantities": [{"quantity": "the reaction's energy, in eV", "methods_and_checks": ["Plane-wave PAW DFT. rev-vdW-DF2 made the structures and vibrations, from starts that learned potentials proposed, and r²SCAN+rVV10, optB88-vdW and RPBE are single points on those structures. optB88-vdW is close kin to rev-vdW-DF2, so their agreement shows little, and RPBE has no dispersion, so it binds large fragments too weakly. A star marks what is adsorbed. Each fragment is alone in its cell on a clean face, where a film that grows is crowded and rough. Energies are electronic, with no zero-point energy unless they say so. Against 9 binding energies of H, O and small molecules on Ru, Rh and Ir, derived from measurements, the mean absolute error was 0.33 eV (29% of the mean size) in rev-vdW-DF2, 0.49 (43%) in r²SCAN+rVV10, 0.33 (29%) in optB88-vdW and 0.29 (25%) in RPBE. In rev-vdW-DF2, all of them were too strong. RPBE's error is mostly that of NH₃ and two alkanes, which it binds too weakly or not at all. In rev-vdW-DF2, 7 differences between them of over 0.2 eV (0.61 on average) were 25% off, and 100% had the right sign. So rev-vdW-DF2 missed our pass mark (0.2 eV and 25%, with differences under 50% off and 85% right in sign). Trends between faces are barely tested. No measured case had a halogen, a precursor or a large ligand, or was on Mo or a compound. In all 26 whole reactions that were checked against tabulated enthalpies (of metal halides, carbonyls and RuO₄), all four methods put the way from the gaseous precursor to the film too far uphill, by a mean 1.6 to 1.9 eV a molecule (47% to 57% of the mean size). Their spread doesn't show this error, and how it's shared among the steps is unknown."], "members": [{"member": "Ru(0001)", "note": "Ru(C2H5)Cl(CO)3* has a ligand that touches its Ru only by another atom than the usual C, which is 2.72 Å away. RuCl(CO)3* has a ligand that touches its Ru only by another atom than the usual C, which is 2.65 Å away.", "rev-vdW-DF2": -0.71, "r²SCAN+rVV10": -0.84, "optB88-vdW": -0.58, "RPBE": -0.49}, {"member": "RuAl(100)", "rev-vdW-DF2": -0.8, "r²SCAN+rVV10": -0.79, "optB88-vdW": -0.74, "RPBE": -0.69}, {"member": "RuAl(110)", "note": "Ru(C2H5)Cl(CO)3* has a ligand that touches its Ru only by another atom than the usual C, which is 2.55 Å away.", "rev-vdW-DF2": -0.23, "r²SCAN+rVV10": -0.37, "optB88-vdW": -0.06, "RPBE": 0.02}], "agreement": {"margin": 0.05, "all methods but RPBE": {"on_each_member's_sign": {"agree": 3, "disagree": 0}, "on_each_pair's_order": {"agree": 2, "disagree": 0, "too_close_to_tell": 1}}, "all methods": {"on_each_member's_sign": {"agree": 2, "disagree": 0, "too_close_to_tell": 1}, "on_each_pair's_order": {"agree": 2, "disagree": 0, "too_close_to_tell": 1}}, "r²SCAN+rVV10 against rev-vdW-DF2": {"on_each_member's_sign": {"agree": 3, "disagree": 0}, "on_each_pair's_order": {"agree": 2, "disagree": 0, "too_close_to_tell": 1}, "mean_difference": -0.0867, "mean_absolute_difference_as_percent_of_the_mean_size": 16.1, "mean_absolute_difference_in_changes_between_members_as_percent_of_their_mean_size": 26.3}, "optB88-vdW against rev-vdW-DF2": {"on_each_member's_sign": {"agree": 3, "disagree": 0}, "on_each_pair's_order": {"agree": 3, "disagree": 0}, "mean_difference": 0.12, "mean_absolute_difference_as_percent_of_the_mean_size": 20.7, "mean_absolute_difference_in_changes_between_members_as_percent_of_their_mean_size": 19.3}, "RPBE against rev-vdW-DF2": {"on_each_member's_sign": {"agree": 2, "disagree": 0, "too_close_to_tell": 1}, "on_each_pair's_order": {"agree": 3, "disagree": 0}, "mean_difference": 0.193, "mean_absolute_difference_as_percent_of_the_mean_size": 33.3, "mean_absolute_difference_in_changes_between_members_as_percent_of_their_mean_size": 24.6}}}, {"quantity": "the barrier, as the rise from the reactants to the highest of them, the top and the products, in eV", "methods_and_checks": ["Plane-wave PAW DFT. rev-vdW-DF2 made the structures and vibrations, from starts that learned potentials proposed, and r²SCAN+rVV10, optB88-vdW and RPBE are single points on those structures. optB88-vdW is close kin to rev-vdW-DF2, so their agreement shows little, and RPBE has no dispersion, so it binds large fragments too weakly. A star marks what is adsorbed. Each fragment is alone in its cell on a clean face, where a film that grows is crowded and rough. Energies are electronic, with no zero-point energy unless they say so. Against 15 barriers of small molecules on Ru, Rh, Ir and NiAl, derived from measurements (three are those of functionals that match molecular beams, one of them RPBE), the mean absolute error was 0.41 eV (46% of the mean size) in rev-vdW-DF2, 0.50 (55%) in r²SCAN+rVV10, 0.35 (39%) in optB88-vdW and 0.16 (18%) in RPBE. On average rev-vdW-DF2 put the 7 from the gas 0.56 eV (77%) too low, the 5 splittings on the surface 0.29 eV (31%) too low and the 3 recombinations 0.28 eV (22%) too high. In rev-vdW-DF2, 29 differences between them of over 0.2 eV (0.87 on average) were 58% off, and 86% had the right sign. So rev-vdW-DF2 missed our pass mark (0.2 eV and 25%, with differences under 50% off and 85% right in sign). RPBE met it. Trends between faces are barely tested. No measured case had a halogen, a precursor or a large ligand, or was on Mo or a silicide. In all 26 whole reactions that were checked against tabulated enthalpies (of metal halides, carbonyls and RuO₄), all four methods put the way from the gaseous precursor to the film too far uphill, by a mean 1.6 to 1.9 eV a molecule (47% to 57% of the mean size). Their spread doesn't show this error, and how it's shared among the steps is unknown."], "members": [{"member": "Ru(0001)", "note": "On the lowest proposed path DFT couldn't converge this step's saddle, so the barrier is only an estimate, which may be too high or too low. Ru(C2H5)Cl(CO)3* has a ligand that touches its Ru only by another atom than the usual C, which is 2.72 Å away. RuCl(CO)3* has a ligand that touches its Ru only by another atom than the usual C, which is 2.65 Å away.", "rev-vdW-DF2": 1.4, "r²SCAN+rVV10": 1.26, "optB88-vdW": 1.42, "RPBE": 1.45}, {"member": "RuAl(100)", "r²SCAN+rVV10": 0.61, "optB88-vdW": 0.64, "RPBE": 0.64}, {"member": "RuAl(110)", "note": "Ru(C2H5)Cl(CO)3* has a ligand that touches its Ru only by another atom than the usual C, which is 2.55 Å away.", "r²SCAN+rVV10": 1.74, "optB88-vdW": 1.6, "RPBE": 1.69}]}]}